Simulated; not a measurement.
{"what": "Modifying a surface, as before an etch: added S, on bare Ru(10-10)", "coverage": "2 S atoms in the cell, which is 2.2 per nm², or 1/4 for each (1×1) cell of the unreconstructed face", "series": "The coverage changes, through 1, 2, 4, 6, 8, 12 and 16 in the cell.", "method": "Plane-wave PAW DFT in our DFT code, with a smooth cutoff centred on 570 eV, a shifted 3×4 mesh, a dipole correction, and Gaussian smearing of 0.2 eV, extrapolated to zero. Slabs and gases were relaxed in r²SCAN+rVV10. RPBE and rev-vdW-DF2 are single points on the r²SCAN+rVV10 structures and lattice, and of those only rev-vdW-DF2 has dispersion. The cell keeps the untreated lattice, so a modified layer can be strained. Energies have no zero-point, thermal or spin–orbit terms, and none is a barrier. Each slab's energy had a search for lower electronic states, spin-polarised ones included. Each gas is the lowest of a few shapes, in each functional's own lowest spin, which needn't be the measured ground state.", "starting_surface": "Ru₆₄, over 91.7 Å². The slab was cut from the bulk crystal, with 8 atomic layers. The lowest 2 are held at the bulk's places.", "search": "Basin hopping with short anneals, on the learned potentials PET-MAD-XS and PET-MAD-S (1.6), which have no spin, tried 7,455 structures, with the added atoms on the surface, in its bonds and beneath it. The lowest structures with other added elements were also tried here, first on a learned potential. The surface's own atoms could move, but none was added or lost. A structure didn't count if a molecule had come off, if two like added atoms had bonded, if one lay among the held atoms, or if it stood over 6 Å above the starting top. DFT calculated 16 of them and relaxed 4, with PET-MAD-S choosing the optimiser's steps. The lowest in this cell needn't be the real surface's form, nor one that it can reach.", "known_errors": "This kind's check against measurements passed for structures, and missed for energies and levels. In r²SCAN+rVV10, 25 bond lengths of adatoms on metals, Si and Ge were off by a mean 1.3% (0.03 Å), and the commonest site was right in all 30 layers, though for I on Ni(100) the lowest structure was a rebuilt one, and not the measured overlayer. It overbound H, O, Cl and I on metals by a mean 12% of the bond to the free atom (0.41 eV in 14 cases, against a mark of 8%), and by 28% in the four with a halogen. On those 14, rev-vdW-DF2 erred by 12% and RPBE by 5%. They take the lowest calculated coverage, which can be below the measured one. In r²SCAN+rVV10, eight changes of a work function, ionisation energy or electron affinity were off by a mean 38% (0.51 eV, against a mark of 25%), and 11 of 12 measured signs were right. The largest error was 87% (2.6 eV), for O on diamond, where the search found a rebuilt layer that the real surface needn't have. Against nine measured enthalpies of reactions among main-group gases, the bare electronic energies were off by a mean 2% (0.16 eV) in r²SCAN+rVV10, 8% in RPBE, 5% in rev-vdW-DF2 and 2% in HSE06. Against four of tungsten's fluorides, which also lack spin–orbit coupling, r²SCAN+rVV10 overbound by a mean 7% (0.9 eV). Removal energies haven't been checked against measurements, and aren't etch rates. They can jump by several eV between coverages, with how well the hole heals. Of about 1,600 whose remaining atoms another calculation also reached, a fifth were over 10% lower with the rest in its lowest known form. RPBE's removal energies can be far below the others'. In one test each on Si, TiN and HfO₂, relaxing the slabs in RPBE at its own volume raised them by 1, 5 and 19% (up to 0.65 eV), which closed under a fifth of that difference. A second search, twice as hard and from another seed, ended over 0.05 eV a cell above or below the first in 3 of 78 plain overlayers, and in 33 of 76 rebuilt layers. Those 33 differed by a median 3% of the mean reaction energy (0.04 eV), and four by over 10%. On the same structures and one k-point, VASP differed from our DFT code by a mean 0.7% in both 173 reaction energies (0.01 eV) and 100 removal energies (0.03 eV).", "doubts": ["Some of these results are doubtful; see the notes after them."], "lowest_structure_in_r²SCAN+rVV10": "The added atoms lie on the surface, and break none of its back bonds.", "reaction_energies_eV (negative is downhill)": [{"reaction": "1/2 S₂(g) → S(surface)", "mean_from_the_starting_surface": {"r²SCAN+rVV10": -3.75, "RPBE": -3.01, "rev-vdW-DF2": -3.59}, "methods_on_its_sign": "they agree", "mean_from_1_to_2_in_the_cell": {"r²SCAN+rVV10": -3.73, "RPBE": -3.0, "rev-vdW-DF2": -3.59}}, {"reaction": "S(g) → S(surface)", "mean_from_the_starting_surface": {"r²SCAN+rVV10": -6.17, "RPBE": -5.35, "rev-vdW-DF2": -6.06}, "methods_on_its_sign": "they agree"}, {"reaction": "H₂S(g) → S(surface) + H₂(g)", "mean_from_the_starting_surface": {"r²SCAN+rVV10": -2.93, "RPBE": -2.24, "rev-vdW-DF2": -2.83}, "methods_on_its_sign": "they agree"}], "taking_off_an_atom": {"about": "The energy to take one atom of the surface into the gas, alone or with ligands from within 5 Å. PET-MAD-S ranked up to 12 unlike atoms that have enough within that reach, mostly with only their own and the nearest others, and DFT relaxed what the easiest of those left behind. That had no further search, so each value is an upper bound on its reaction's energy in this cell. A lone atom was taken from a modified site. Bonds and moves are net changes, since a like atom can drop into the hole. Only these products were tried.", "from_this_surface": [{"leaves_as": "Ru(g)", "its_unpaired_electrons_in_r²SCAN+rVV10": 4, "energy_eV": {"r²SCAN+rVV10": 7.7, "RPBE": 6.74, "rev-vdW-DF2": 8.1}, "methods_on_the_sign": "they agree", "bonds_cut": {"Ru–Ru": 8, "Ru–S": 1}, "atoms_tried": 2, "largest_move_of_the_rest_Å": 0.13, "doubts": ["Some of these results are doubtful; see the notes after them."], "notes_on_the_results": {"doubts": ["It's magnetic in r²SCAN+rVV10 (11.9 μB over all atoms) but hardly or not at all in RPBE, so that may be r²SCAN's known excess of magnetism."]}}], "from_the_starting_surface": [{"leaves_as": "Ru(g)", "its_unpaired_electrons_in_r²SCAN+rVV10": 4, "energy_eV": {"r²SCAN+rVV10": 7.91, "RPBE": 6.92, "rev-vdW-DF2": 8.22}, "methods_on_the_sign": "they agree", "bonds_cut": {"Ru–Ru": 8}, "atoms_tried": 3, "largest_move_of_the_rest_Å": 0.07, "doubts": ["Some of these results are doubtful; see the notes after them."], "notes_on_the_results": {"doubts": ["It's magnetic in r²SCAN+rVV10 (13.0 μB over all atoms) but hardly or not at all in RPBE, so that may be r²SCAN's known excess of magnetism.", "In r²SCAN+rVV10 the program warned of: unconfirmed state.", "In RPBE the program warned of: unconfirmed state.", "In rev-vdW-DF2 the program warned of: unconfirmed state."]}}]}, "the_modified_layer": {"about": "All in r²SCAN+rVV10, as means over each group. For the surface's own atoms, two numbers are the values before and after the modification. Bonds are judged by distance. A back bond joins two of the starting surface's atoms, other than H and terminal groups, and counts as broken once it's 25% longer or another atom has gone into it. ICOHP (more negative for a stronger covalent bond, and not a bond energy) and the bond order ICOBI come from our DFT code's own, still provisional projection, and compare only between bonds of the same elements. Bader's charges are left out where their basins are in doubt. Löwdin's depend on the projection, and show only trends.", "added_atoms": [{"atoms": "2 S, bonded to 4 Ru", "height_over_those_Å": 1.53, "Bader_charge_e": -0.55, "Löwdin_charge_e": -0.23, "S–Ru": {"length_Å": 2.384, "range_Å": [2.35, 2.42], "ICOHP_eV": -2.61, "ICOBI": 0.42}}], "lowest_and_highest_added_atom_over_the_starting_top_Å": [1.22, 1.22], "mean_distance_to_the_nearest_like_added_atom_Å": {"S": 5.04}, "the_surface's_atoms": [{"atoms": "8 Ru, bonded to 1 S of the added atoms", "rise_Å": 0.03, "Bader_charge_e": [-0.04, 0.09], "change_of_Löwdin_charge_e": 0.07, "size_of_the_Hirshfeld_moment_μB": [0.38, 0.15], "back_bonds_an_atom": {"before": 9.0, "kept": 9.0}, "kept_back_bonds": {"to": "Ru", "length_Å": [2.635, 2.652], "ICOHP_eV": [-1.6, -1.48], "ICOBI": [0.359, 0.326]}}], "broken_back_bonds_in_the_cell": 0, "the_cell's_net_and_summed_absolute_moments_μB": {"before": [-0.0, 13.8], "after": [-0.0, 12.2], "note": "6.6 of that last sum lies on the held atoms at the slab's back, and not in the modified layer."}}, "levels_eV": {"work_function_before_and_after": {"r²SCAN+rVV10": [4.86, 4.87], "RPBE": [4.57, 4.61], "rev-vdW-DF2": [5.01, 5.01]}, "its_change": {"r²SCAN+rVV10": 0.01, "RPBE": 0.04, "rev-vdW-DF2": 0.0}}, "other_structures": {"others_that_r²SCAN+rVV10_relaxed_to_within_0.01_to_0.2_eV_a_cell": 2}, "structure": {"about": "Relaxed in r²SCAN+rVV10, in Cartesian Å, and without its 32 deepest atoms.", "cell": [[10.788, 0.0, 0.0], [0.0, 8.504, 0.0], [0.0, 0.0, 27.0]], "added": ["S 5.40 1.06 10.86", "S 2.69 5.31 10.86"], "others": ["Ru 2.66 3.20 9.68", "Ru 2.66 7.42 9.68", "Ru 5.43 7.46 9.68", "Ru 5.43 3.17 9.68", "Ru 10.76 3.15 9.64", "Ru 10.76 7.48 9.64", "Ru 8.12 3.23 9.64", "Ru 8.12 7.40 9.64", "Ru 4.00 1.06 8.98", "Ru 4.09 5.31 8.98", "Ru 1.30 5.31 8.96", "Ru 6.79 1.06 8.96", "Ru 6.72 5.31 8.96", "Ru 1.37 1.06 8.96", "Ru 9.43 1.06 8.95", "Ru 9.45 5.31 8.95", "Ru 4.05 3.19 7.45", "Ru 4.05 7.44 7.45", "Ru 1.34 3.20 7.43", "Ru 1.34 7.43 7.43", "Ru 6.75 7.45 7.43", "Ru 6.75 3.18 7.43", "Ru 9.44 3.19 7.41", "Ru 9.44 7.44 7.41", "Ru 8.09 5.31 6.66", "Ru 0.00 1.06 6.66", "Ru 2.70 5.31 6.65", "Ru 5.39 1.06 6.65", "Ru 5.40 5.31 6.64", "Ru 2.69 1.06 6.64", "Ru 10.78 5.31 6.62", "Ru 8.10 1.06 6.62"]}, "notes_on_the_results": {"doubts": ["It's magnetic in r²SCAN+rVV10 (12.2 μB over all atoms) but hardly or not at all in RPBE, so that may be r²SCAN's known excess of magnetism.", "Of the starting surface: It's magnetic in r²SCAN+rVV10 (13.8 μB over all atoms) but hardly or not at all in RPBE, so that may be r²SCAN's known excess of magnetism."]}, "run_times": ["r²SCAN+rVV10 relaxation of the starting surface in our DFT code, with other functionals' single points (64 atoms): 5,924 s on 16 vCPUs (AMD EPYC).", "r²SCAN+rVV10 relaxations of a gas in our DFT code, with other functionals' single points, 5 runs (1 to 3 atoms): 29 to 671 s each on 8 vCPUs (AMD EPYC).", "relaxations with the treatment undone, on the learned potential PET-MAD-S (1.6): 17 s on 32 vCPUs (AMD EPYC).", "r²SCAN+rVV10 relaxations of the surfaces that products leave behind, in our DFT code, with other functionals' single points, 2 runs (63 to 65 atoms): 2,002 to 2,582 s each on 32 vCPUs (AMD EPYC, Intel Xeon).", "basin hopping on the learned potentials PET-MAD-XS and PET-MAD-S (1.6), 2 runs (66 atoms): 667 to 987 s each on 16 vCPUs (Intel Xeon).", "r²SCAN+rVV10 relaxations of a coverage's candidates in our DFT code, with other functionals' single points (66 atoms): 4,045 s on 32 vCPUs (AMD EPYC).", "relaxations with a learned potential, and not DFT (66 atoms): 1 s on one shared H100."]}